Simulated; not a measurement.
{"formula": "Ni14SiP", "space_group": "P4/mmm", "property": "plasma frequency and Fermi velocity", "method": {"name": "r²SCAN", "program": "The DFT code and BoltzTraP2 26.3.1", "known_error": "In our tests on 28 metals, its plasma frequencies missed the measured ones by 13% in the median and were mostly too high, most of all in the magnets Fe and FeSn, at 1.7 and 2.6 times the measured."}, "notes": ["BoltzTraP2 interpolated the bands from 1960 irreducible k-points. The sums over the Fermi surface are at 300 K, without spin–orbit coupling. The plasma frequency is Drude's, unscreened. All electrons are taken to have one mean free path λ, which isn't calculated. Correlations that make electrons heavier are left out.", "These are the figures of the magnetic order that is given, and can change much with that order.", "The remaining notes are on the crystal's structure and ground state.", "r²SCAN can give a metal moments that are too large, or that the real one lacks, and can choose the wrong order."], "values": {"plasma_frequency_eV": 3.64, "rms_fermi_velocity_1e5_m_per_s": 2.01, "resistivity_times_mean_free_path_1e-16_ohm_m2": 10.1, "lowest_plasma_frequency_eV": 3.51, "highest_plasma_frequency_eV": 3.7, "resistivity_times_mean_free_path_along_best_axis_1e-16_ohm_m2": 9.71, "resistivity_times_mean_free_path_along_worst_axis_1e-16_ohm_m2": 11.1, "spin_polarisation_of_current_percent": 38}, "structure": {"cell": {"a": 4.935, "c": 6.873}, "sites": [["Ni", "1a", 0, 0, 0], ["Ni", "1c", 0.5, 0.5, 0], ["Ni", "2e", 0, 0.5, 0.5], ["Ni", "2f", 0, 0.5, 0], ["Ni", "8r", 0.2508, 0.2508, 0.2536], ["Si", "1b", 0, 0, 0.5], ["P", "1d", 0.5, 0.5, 0.5]], "relaxed_in": "r²SCAN", "starting_structure": "a calculated one from the Alexandria database"}, "ground_state": {"method": "r²SCAN", "program": "dft", "energy_above_hull_meV_per_atom": 77, "magnetic_order": "ferromagnetic"}, "notes_on_the_results": {"notes": ["The plasma frequency is 3.70 eV in the ab plane and 3.51 along c, with a root mean square of 3.64.", "The resistivity times λ is 9.71 × 10⁻¹⁶ Ω m² in the ab plane and 11.1 along c, with a harmonic mean of 10.1.", "The mean plasma frequency is 3.03 eV for the majority spin and 2.02 eV for the minority spin, which add in squares. In these sums the two spins have 0.16 and 1.16 states per eV and atom, with root-mean-square velocities of 4.77 and 1.19 × 10⁵ m/s. With one relaxation time, the current's spin polarisation is 38%, in favour of the majority spin."]}, "run_times": {"this_property": ["r²SCAN single point with band energies, 22 runs (16 atoms, 1,280 k-points, spin-polarised): from 33 s to 6.3 min (both of those: bands at 160 k-points) on 16 vCPUs, summing to 33 min.", "BoltzTraP2, band interpolation and Boltzmann transport, 5 runs (16 atoms, 27 bands): from 7 s (60 irreducible k-points) to 43 s (1,960 irreducible k-points) on 4 vCPUs (AMD EPYC), summing to 84 s.", "Together these used 9.0 vCPU-hours."]}}